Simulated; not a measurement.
{"formula": "Cu2B2SeS3", "space_group": "C2", "property": "quasiparticle band gap", "method": {"name": "G₀W₀ from r²SCAN with the DFT code's correction for the incomplete basis, without phonons or spin–orbit coupling, but for the values that name the coupling", "program": "The DFT code, with the basis correction from", "known_error": "In our tests on 40 compounds of Cu, G₀W₀ from r²SCAN with the basis correction and the self-energy's diagonal alone missed 26 measured band gaps by 0.3 eV on average (by 14% in the median) and by 0.8 at worst, and was too wide in 6 and too narrow in 20. It lay from 0.19 eV below to 0.78 eV above the 14 measured optical gaps, which excitons can lower, and differed from them by 7% in the median. Spin–orbit coupling was included in those tests."}, "notes": ["For the gap with spin–orbit coupling, each band edge is moved as the coupling moves it in r²SCAN."], "structure": {"cell": {"a": 10.436, "b": 5.014, "c": 5.116, "beta": 118.37}, "sites": [["Cu", "4c", 0.1335, 0, 0.8728], ["B", "4c", 0.1283, 0.5226, 0.3879], ["Se", "2a", 0, 0.3104, 0], ["S", "2b", 0, 0.7168, 0.5], ["S", "4c", 0.2499, 0.7674, 0.3059]], "relaxed_in": "r²SCAN", "starting_structure": "a calculated one from the Open Quantum Materials Database"}, "values": {"band_gap_eV": 2.7, "gap_type": "direct", "valence_top_at": "Γ", "conduction_bottom_at": "Γ", "least_direct_gap_eV": 2.7, "numerical_error_eV": 0.25, "quasiparticle_weight_at_valence_top": 0.74, "quasiparticle_weight_at_conduction_bottom": 0.79, "gap_between_the_same_states_in_r²SCAN_eV": 1.8, "gap_between_the_same_states_with_bare_exchange_eV": 9.7, "band_gap_with_spin_orbit_eV": 2.69, "least_direct_gap_with_spin_orbit_eV": 2.69}, "ground_state": {"method": "r²SCAN", "program": "dft", "energy_above_hull_meV_per_atom": 21, "band_gap_eV": 1.8, "magnetic_order": "none"}, "notes_on_the_results": {"notes": ["On 48 k-points, with the screening and the empty bands cut off at 100 eV, G₀W₀'s gap is an unconverged 2.23 eV between the final edge states. Extrapolating the mesh, from 16 and 48 points, changes that by +0.03 eV. The DFT code's own correction for the incomplete basis, taken from two further runs on that finer mesh, one without it and one with it and with the program's own choice of bands and screening cutoff, changes it by +0.44 eV. The numerical error is about ±0.25 eV, mostly from the basis. The basis's share of that error isn't measured for this crystal, but is taken as 40% of the correction, and at least 0.25 eV.", "The compact d levels of Cu converge very slowly with the basis in GW, so where they form a band edge, the gap rests on the DFT code's correction for that basis, and may be off by a few tenths of an eV.", "Spin–orbit coupling changes r²SCAN's gap by under 0.02 eV.", "As is usual, this G₀W₀ takes only the self-energy's diagonal, and linearises the quasiparticle equation. The weights Z are from the runs without the basis correction.", "The DFT code gives the quasiparticle levels and their correction for the basis, and our own scripts extrapolate them in k-points and interpolate them onto a denser mesh of k-points."]}, "run_times": {"this_property": ["G₀W₀@r²SCAN quasiparticle energies with their ground state, 2 runs (8 atoms, 306 bands, 100 eV screening cutoff): 13 s (16 k-points) and 38 s (48 k-points) on 4 vCPUs (AMD EPYC).", "r²SCAN single point with band energies, 2 runs (8 atoms, 75 k-points): 8 s (bands at 13 k-points) and 8 s (bands at 1 k-point) on 4 vCPUs (AMD EPYC).", "G₀W₀@r²SCAN quasiparticle energies without the basis correction, with their ground state (8 atoms, 48 k-points, 306 bands, 100 eV screening cutoff): 56 s on 4 vCPUs (Intel Xeon).", "G₀W₀@r²SCAN quasiparticle energies with the basis correction, with their ground state (8 atoms, 48 k-points, 210 bands, 101 eV screening cutoff): 39 s on 4 vCPUs (Intel Xeon).", "r²SCAN+SOC single point with band energies (8 atoms, 75 k-points, with a search for the band edges over many further k-points): 12 s on 16 vCPUs (AMD EPYC).", "Together these used 14 vCPU-minutes."]}}